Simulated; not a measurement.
{"formula": "CH6F6N3P", "space_group": "R-3m", "property": "effective masses", "method": {"name": "r²SCAN+rVV10 without spin–orbit coupling or phonons, as the bare bands' conductivity masses, averaged over each edge's carriers at 300 K", "program": "The DFT code and BoltzTraP2 26.3.1"}, "notes": ["A carrier's mass is the harmonic mean over directions.", "The distance to the next band is the least at one k-point, among the states within 0.1 eV of the edge.", "Coordinates of k are in the reciprocal axes of the conventional cell.", "The remaining notes are on the crystal's structure and ground state.", "In a crystal of molecules, the gap in r²SCAN+rVV10 was typically 35 to 45% narrower than by G₀W₀ in our tests."], "caution": "Some of these results are doubtful; see the notes after them.", "structure": {"cell": {"a": 8.157, "c": 15.672}, "sites": [["C", "6c", 0, 0, 0.2473], ["H", "36i", 0.0248, 0.2613, 0.7519], ["P", "3a", 0, 0, 0], ["P", "3b", 0, 0, 0.5], ["N", "18h", 0.094, 0.906, 0.7528], ["F", "18h", 0.0934, 0.9066, 0.4404], ["F", "18h", 0.0936, 0.9064, 0.0596]], "relaxed_in": "r²SCAN+rVV10", "starting_structure": "a measured one from the Crystallography Open Database"}, "values": {"electron_mass_mₑ": 0.76, "electron_masses_by_direction_mₑ": {"in the ab plane": 0.68, "along c": 1.0}, "electron_density_of_states_mass_mₑ": 0.75, "effective_density_of_conduction_states_at_300_K_per_cm3": 1.6e+19, "conduction_bottom_at": "Γ", "distance_to_the_next_conduction_band_eV": 0.19, "hole_mass_mₑ": 23, "hole_masses_by_direction_mₑ": {"in the ab plane": 20, "along c": 30}, "hole_density_of_states_mass_mₑ": 25, "effective_density_of_valence_states_at_300_K_per_cm3": 3.1e+21, "valence_top_at": "zone-boundary point k = (0, 0.5, 1)", "distance_to_the_next_valence_band_eV": 0.0}, "ground_state": {"method": "r²SCAN+rVV10", "program": "dft", "energy_above_hull_meV_per_atom": 0, "magnetic_order": "none"}, "notes_on_the_results": {"notes": ["The remaining notes are on the crystal's structure and ground state.", "Its volume ends 11% smaller and its cell's c ends 8% shorter than in the measured structure from which it began. The calculation leaves out thermal and zero-point expansion."], "on_the_method": {"known_error": "We have no test on crystals of molecules or on bands as narrow as its holes', whose masses depend strongly on the functional, and whose real carriers often hop as small polarons."}}, "run_times": {"this_property": ["r²SCAN+rVV10 single point with band energies, 5 runs (34 atoms, 50 k-points): from 9 s (bands at 26 k-points) to 31 s (bands at 320 k-points) on 16 vCPUs (AMD EPYC), summing to 87 s.", "r²SCAN+rVV10 single point with band energies (34 atoms, 50 k-points, bands at 1 k-point): 11 s on 4 vCPUs (AMD EPYC).", "BoltzTraP2, band interpolation and Boltzmann transport (34 atoms, 6 bands, 204 irreducible k-points): 5 s on 4 vCPUs (AMD EPYC).", "Together these used 24 vCPU-minutes."]}}